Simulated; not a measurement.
{"formula": "Pb3V2O8", "space_group": "C2", "property": "shifts of the vibrations at Γ with pressure", "method": {"name": "harmonic modes at Γ, from force constants by perturbation theory in r²SCAN, in cells with 2% less and more volume, with the shape and atoms relaxed", "program": "The DFT code, with our own scripts for the modes and their slopes", "known_error": "In our tests on 14 insulators without moments, half of 62 measured slopes, all under 10 cm⁻¹ per GPa, were met within 0.4, and nine in ten within 1.1."}, "notes": ["A Grüneisen parameter is −d ln ν/d ln V, and a slope is that times the frequency over the bulk modulus, both at zero pressure and 0 K.", "Under 50 cm⁻¹ neither a Grüneisen parameter nor a slope counts as a value, since a small error in the forces can change them much.", "In our tests, two codes' Grüneisen parameters differed by up to 0.15 for lines above 170 cm⁻¹, and mostly by up to 0.4 for those from 90 to 150, and none under 90 was compared. For a line near 90 cm⁻¹ that pressure softens fast, they were −5.9 and −4.4.", "Polar modes are taken at their transverse frequencies.", "The cell's angles change too, so the axes' changes needn't add up to the volume's.", "The vibrations are calculated without spin–orbit coupling, which can shift them with such heavy atoms.", "The remaining notes are on the crystal's structure and ground state.", "In our tests on thirteen oxides of pentavalent V, the gap in r²SCAN was from 13% narrower than the measured one to 30% wider, and more often wider.", "With spin–orbit coupling a gap in r²SCAN is usually too narrow, so it needn't be nearer the real one than the gap without."], "values": {"highest_mode_slope_cm-1_per_GPa": 5.5, "highest_mode_gruneisen_parameter": 0.24, "least_gruneisen_parameter_of_modes_from_50_cm-1": -0.5, "modes": [{"frequency_cm-1": 41, "symmetry": "B", "allowed_in": "Raman and infrared", "gruneisen_parameter": null, "slope_cm-1_per_GPa": null, "kinetic_energy_and_motion": "Pb 86%"}, {"frequency_cm-1": 45, "symmetry": "A", "allowed_in": "Raman and infrared", "gruneisen_parameter": null, "slope_cm-1_per_GPa": null, "kinetic_energy_and_motion": "Pb 80%"}, {"frequency_cm-1": 63, "symmetry": "B", "allowed_in": "Raman and infrared", "gruneisen_parameter": 2.9, "slope_cm-1_per_GPa": 4.9, "kinetic_energy_and_motion": "Pb 91%"}, {"frequency_cm-1": 63, "symmetry": "A", "allowed_in": "Raman and infrared", "gruneisen_parameter": 1.7, "slope_cm-1_per_GPa": 2.8, "kinetic_energy_and_motion": "Pb 94%"}, {"frequency_cm-1": 76, "symmetry": "B", "allowed_in": "Raman and infrared", "gruneisen_parameter": 0.9, "slope_cm-1_per_GPa": 2.0, "kinetic_energy_and_motion": "Pb 82%"}, {"frequency_cm-1": 80, "symmetry": "A", "allowed_in": "Raman and infrared", "gruneisen_parameter": 0.6, "slope_cm-1_per_GPa": 1.4, "kinetic_energy_and_motion": "Pb 89%"}, {"frequency_cm-1": 98, "symmetry": "A", "allowed_in": "Raman and infrared", "gruneisen_parameter": 0.2, "slope_cm-1_per_GPa": 0.6, "kinetic_energy_and_motion": "O 44%, Pb 37%, V 19%"}, {"frequency_cm-1": 99, "symmetry": "B", "allowed_in": "Raman and infrared", "gruneisen_parameter": 0.2, "slope_cm-1_per_GPa": 0.6, "kinetic_energy_and_motion": "Pb 45%, O 35%, V 21%"}, {"frequency_cm-1": 119, "symmetry": "B", "allowed_in": "Raman and infrared", "gruneisen_parameter": 0.9, "slope_cm-1_per_GPa": 3.1, "kinetic_energy_and_motion": "O 52%, V 37%; shifts VO₄ groups"}, {"frequency_cm-1": 130, "symmetry": "B", "allowed_in": "Raman and infrared", "gruneisen_parameter": 1.2, "slope_cm-1_per_GPa": 4.4, "kinetic_energy_and_motion": "O 53%, Pb 23%, V 23%"}, {"frequency_cm-1": 131, "symmetry": "A", "allowed_in": "Raman and infrared", "gruneisen_parameter": 1.6, "slope_cm-1_per_GPa": 5.9, "kinetic_energy_and_motion": "O 90%; turns VO₄ groups"}, {"frequency_cm-1": 136, "symmetry": "A", "allowed_in": "Raman and infrared", "gruneisen_parameter": 0.6, "slope_cm-1_per_GPa": 2.1, "kinetic_energy_and_motion": "O 68%, V 29%"}, {"frequency_cm-1": 154, "symmetry": "A", "allowed_in": "Raman and infrared", "gruneisen_parameter": 0.8, "slope_cm-1_per_GPa": 3.2, "kinetic_energy_and_motion": "O 69%, V 26%; stretches Pb–O"}, {"frequency_cm-1": 167, "symmetry": "B", "allowed_in": "Raman and infrared", "gruneisen_parameter": 1.0, "slope_cm-1_per_GPa": 4.5, "kinetic_energy_and_motion": "O 89%; turns VO₄ groups"}, {"frequency_cm-1": 176, "symmetry": "A", "allowed_in": "Raman and infrared", "gruneisen_parameter": -0.5, "slope_cm-1_per_GPa": -2.4, "kinetic_energy_and_motion": "O 58%, V 32%; shifts VO₄ groups"}, {"frequency_cm-1": 188, "symmetry": "B", "allowed_in": "Raman and infrared", "gruneisen_parameter": -0.22, "slope_cm-1_per_GPa": -1.1, "kinetic_energy_and_motion": "O 98%; turns VO₄ groups"}, {"frequency_cm-1": 210, "symmetry": "A", "allowed_in": "Raman and infrared", "gruneisen_parameter": -0.48, "slope_cm-1_per_GPa": -2.8, "kinetic_energy_and_motion": "O 92%; turns VO₄ groups"}, {"frequency_cm-1": 212, "symmetry": "B", "allowed_in": "Raman and infrared", "gruneisen_parameter": -0.29, "slope_cm-1_per_GPa": -1.7, "kinetic_energy_and_motion": "O 85%; turns VO₄ groups"}, {"frequency_cm-1": 305, "symmetry": "A", "allowed_in": "Raman and infrared", "gruneisen_parameter": 0.33, "slope_cm-1_per_GPa": 2.8, "kinetic_energy_and_motion": "O 90%; bends VO₄ groups"}, {"frequency_cm-1": 310, "symmetry": "B", "allowed_in": "Raman and infrared", "gruneisen_parameter": -0.25, "slope_cm-1_per_GPa": -2.1, "kinetic_energy_and_motion": "O 96%; bends VO₄ groups"}, {"frequency_cm-1": 322, "symmetry": "B", "allowed_in": "Raman and infrared", "gruneisen_parameter": 0.35, "slope_cm-1_per_GPa": 3.1, "kinetic_energy_and_motion": "O 84%, V 15%; bends VO₄ groups"}, {"frequency_cm-1": 328, "symmetry": "A", "allowed_in": "Raman and infrared", "gruneisen_parameter": -0.17, "slope_cm-1_per_GPa": -1.6, "kinetic_energy_and_motion": "O 98%; bends VO₄ groups"}, {"frequency_cm-1": 342, "symmetry": "B", "allowed_in": "Raman and infrared", "gruneisen_parameter": 0.16, "slope_cm-1_per_GPa": 1.5, "kinetic_energy_and_motion": "O 89%; bends VO₄ groups"}, {"frequency_cm-1": 348, "symmetry": "A", "allowed_in": "Raman and infrared", "gruneisen_parameter": -0.25, "slope_cm-1_per_GPa": -2.4, "kinetic_energy_and_motion": "O 90%; bends VO₄ groups"}, {"frequency_cm-1": 361, "symmetry": "A", "allowed_in": "Raman and infrared", "gruneisen_parameter": 0.2, "slope_cm-1_per_GPa": 2.0, "kinetic_energy_and_motion": "O 89%; bends VO₄ groups"}, {"frequency_cm-1": 363, "symmetry": "B", "allowed_in": "Raman and infrared", "gruneisen_parameter": -0.21, "slope_cm-1_per_GPa": -2.0, "kinetic_energy_and_motion": "O 82%, V 17%; bends VO₄ groups"}, {"frequency_cm-1": 391, "symmetry": "B", "allowed_in": "Raman and infrared", "gruneisen_parameter": -0.24, "slope_cm-1_per_GPa": -2.6, "kinetic_energy_and_motion": "O 88%; bends VO₄ groups"}, {"frequency_cm-1": 425, "symmetry": "A", "allowed_in": "Raman and infrared", "gruneisen_parameter": -0.11, "slope_cm-1_per_GPa": -1.2, "kinetic_energy_and_motion": "O 85%; bends VO₄ groups"}, {"frequency_cm-1": 745, "symmetry": "B", "allowed_in": "Raman and infrared", "gruneisen_parameter": -0.07, "slope_cm-1_per_GPa": -1.4, "kinetic_energy_and_motion": "O 63%, V 37%; stretches V–O antisymmetrically"}, {"frequency_cm-1": 745, "symmetry": "A", "allowed_in": "Raman and infrared", "gruneisen_parameter": -0.14, "slope_cm-1_per_GPa": -2.8, "kinetic_energy_and_motion": "O 64%, V 36%; stretches V–O antisymmetrically"}, {"frequency_cm-1": 756, "symmetry": "B", "allowed_in": "Raman and infrared", "gruneisen_parameter": 0.33, "slope_cm-1_per_GPa": 6.8, "kinetic_energy_and_motion": "O 62%, V 38%; stretches V–O antisymmetrically"}, {"frequency_cm-1": 759, "symmetry": "A", "allowed_in": "Raman and infrared", "gruneisen_parameter": 0.27, "slope_cm-1_per_GPa": 5.6, "kinetic_energy_and_motion": "O 61%, V 39%; stretches V–O antisymmetrically"}, {"frequency_cm-1": 783, "symmetry": "B", "allowed_in": "Raman and infrared", "gruneisen_parameter": 0.12, "slope_cm-1_per_GPa": 2.6, "kinetic_energy_and_motion": "O 69%, V 31%; stretches V–O antisymmetrically"}, {"frequency_cm-1": 797, "symmetry": "A", "allowed_in": "Raman and infrared", "gruneisen_parameter": 0.35, "slope_cm-1_per_GPa": 7.6, "kinetic_energy_and_motion": "O 63%, V 37%; stretches V–O antisymmetrically"}, {"frequency_cm-1": 846, "symmetry": "A", "allowed_in": "Raman and infrared", "gruneisen_parameter": 0.21, "slope_cm-1_per_GPa": 4.9, "kinetic_energy_and_motion": "O 99%; stretches V–O symmetrically"}, {"frequency_cm-1": 850, "symmetry": "B", "allowed_in": "Raman and infrared", "gruneisen_parameter": 0.24, "slope_cm-1_per_GPa": 5.5, "kinetic_energy_and_motion": "O 96%; stretches V–O"}], "bulk_modulus_GPa": 36, "percent_change_of_axes_for_1_percent_of_volume": {"a": 0.22, "b": 0.51, "c": 0.17}}, "structure": {"cell": {"a": 9.405, "b": 6.298, "c": 7.483, "beta": 116.19}, "sites": [["Pb", "2a", 0, 0, 0], ["Pb", "4c", 0.2244, 0.946, 0.6187], ["V", "4c", 0.0937, 0.5054, 0.7982], ["O", "4c", 0.026, 0.2868, 0.2933], ["O", "4c", 0.0381, 0.7097, 0.2335], ["O", "4c", 0.2045, 0.5603, 0.6733], ["O", "4c", 0.2249, 0.4579, 0.0392]], "relaxed_in": "r²SCAN", "starting_structure": "a calculated one from the Materials Project"}, "ground_state": {"method": "r²SCAN", "program": "dft", "energy_above_hull_meV_per_atom": 0, "magnetic_order": "none"}, "notes_on_the_results": {"notes": ["A separate calculation of its harmonic spectrum, by frozen waves, found no imaginary mode at its own wavevectors."]}, "run_times": {"this_property": ["r²SCAN relaxation in a fixed cell, 9 runs (13 atoms, 192 k-points): from 10 s (1 step) to 41 s (6 steps) on 16 vCPUs (AMD EPYC), summing to 4.3 min.", "r²SCAN DFPT Γ-point phonons with their ground state, 3 runs (13 atoms, 48 k-points): 25 to 55 s each on 16 vCPUs (Intel Xeon), summing to 2.0 min.", "Together these used 1.7 vCPU-hours."]}}